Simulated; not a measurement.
{"formula": "Mg3PdO2(BO3)2", "space_group": "C2/m", "property": "band gap under pressure", "method": {"name": "r²SCAN, from cells of slightly less and more volume with the shape and atoms relaxed, at 0 K", "program": "dft", "known_error": "In our tests of r²SCAN on nine mostly stiff crystals without moments, the gap's dE/d ln V was on average 1.0 eV from the measured one and its dE/dP 7 meV per GPa, though a soft crystal's error per GPa can be many times that."}, "notes": ["The remaining notes are on the crystal's structure and ground state.", "In our tests on compounds of Rh, Ir, Pd, Pt or Au with oxygen or a halogen, the gap in r²SCAN was typically 30 to 50% narrower than HSE06's, which may itself be too wide."], "caution": "Some of these results are doubtful; see the notes after them.", "values": {"gap_slope_with_pressure_meV_per_GPa": 18.5, "gap_slope_with_log_volume_eV": -2.79, "least_direct_gap_slope_with_log_volume_eV": null, "hydrostatic_bulk_modulus_GPa": 151}, "structure": {"cell": {"a": 16.832, "b": 3.09, "c": 5.203, "beta": 90.39}, "sites": [["Mg", "2a", 0, 0, 0], ["Mg", "4i", 0.1847, 0, 0.3356], ["Pd", "2d", 0, 0.5, 0.5], ["B", "4i", 0.3508, 0, 0.1585], ["O", "4i", 0.0591, 0, 0.3428], ["O", "4i", 0.3086, 0, 0.3801], ["O", "4i", 0.3227, 0, 0.9169], ["O", "4i", 0.4362, 0, 0.1715]], "relaxed_in": "r²SCAN", "starting_structure": "a guess, made by putting other elements into another crystal's structure, and relaxing or resizing it with learned potentials"}, "ground_state": {"method": "r²SCAN", "program": "dft", "energy_above_hull_meV_per_atom": 0, "band_gap_eV": 1.93, "magnetic_order": "none"}, "notes_on_the_results": {"notes": ["With 2% less and more volume (steps of 0.02 in ln V), and the shape and atoms relaxed, the pressure changes by +3.14 and −2.88 GPa, which is a bulk modulus of 151 GPa. Each 1% of volume changes a by 0.35%, b by 0.42% and c by 0.24%, and the angles too.", "The r²SCAN gap changes by +56 meV when squeezed and by −55 meV when stretched, so dE/d ln V is −2.79 eV and dE/dP is 18.5 meV per GPa.", "The least direct gap changes by +23 meV when squeezed and by −42 meV when stretched. Those make no single slope. The squeezed side alone gives a dE/d ln V of −1.14 eV and the stretched side −2.10, and neither counts as a result."]}, "run_times": {"this_property": ["r²SCAN relaxation in a fixed cell, 7 runs (14 atoms, 288 k-points): from 10 s (3 steps) to 43 s (5 steps) on 16 vCPUs, summing to 2.2 min.", "r²SCAN single point with band energies, 3 runs (14 atoms, bands at 64 k-points): from 18 s (60 k-points) to 19 s (80 k-points) on 4 vCPUs (Intel Xeon), summing to 56 s.", "Together these used 39 vCPU-minutes."]}}